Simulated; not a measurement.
{"formula": "Sb2OSe2", "space_group": "C2/m", "property": "orbital make-up of the electronic states", "method": {"name": "r²SCAN+rVV10, with Löwdin's projections of the states", "program": "our DFT code", "known_error": "In our tests on 61 crystals, our DFT code and VASP agreed within 0.05 eV on a centre and 1 point on a share nine times in ten, but another choice of orbitals often changes a share by 10 to 60% of itself, and typically moves a centre by 0.1 eV, or by 0.3 for an early metal's d and 0.7 for a metal's p."}, "notes": ["Our DFT code projects the states on free atoms' orbitals, made orthogonal by Löwdin's method, and our own script averages over energy, so counts and shares are approximate.", "A shell's centre is the mean energy of the middle 80% of its filled states, over all its element's atoms, and its marks are the means around their 10% and 90% points. Its count includes its share of the bonds, so a formally empty shell has one too.", "What a shell has below the lowest energy that is counted, as in the 2s bands of N, O and F, is left out, so its count can be short.", "Energies are from the valence-band top, and states are counted down to −12 eV, or −17 for Sb 5s. A shell may have gaps between its marks, so its centre is a mean and needn't be a level. Weight in a distant band can pull a mark far out, and the centre too.", "The shares of the highest filled and the lowest empty state are means over any states that are degenerate with them. Those within 0.3 eV can differ, since a flatter band nearby can outweigh that state.", "The rest of the states lies in shells that aren't named, such as most elements' outer s, or in no orbital, as between the atoms.", "These states are calculated without spin–orbit coupling, which would split Sb 5p and Se 4p.", "The remaining notes are on the crystal's structure and ground state.", "Without spin–orbit coupling, a narrow gap in r²SCAN+rVV10 of a compound of Sb, Te, Hg or Tl can be too wide as well as too narrow."], "values": {"filled_shells": {"Sb 5s": {"electrons_per_atom": 1.8, "centre_eV": -7.6, "lower_mark_eV": -11.5, "upper_mark_eV": -1.1}, "Sb 5p": {"electrons_per_atom": 2.0, "centre_eV": -3.3, "lower_mark_eV": -5.5, "upper_mark_eV": -1.2}, "O 2p": {"electrons_per_atom": 5.0, "centre_eV": -3.93, "lower_mark_eV": -7.9, "upper_mark_eV": -1.6}, "Se 4p": {"electrons_per_atom": 4.5, "centre_eV": -2.16, "lower_mark_eV": -5.4, "upper_mark_eV": -0.4}}, "shares_within_0.3_eV_of_the_valence_band_top_percent": {"Se 4p": 70, "Sb 5s": 14, "Sb 5p": 8, "O 2p": 6, "the rest": 2}, "shares_within_0.3_eV_of_the_conduction_band_bottom_percent": {"Sb 5p": 54, "Se 4p": 25, "Sb 5s": 10, "O 2p": 1, "the rest": 10}, "shares_of_the_highest_filled_state_percent": {"Se 4p": 72, "Sb 5s": 12, "Sb 5p": 12, "O 2p": 3, "the rest": 2}, "shares_of_the_lowest_empty_state_percent": {"Sb 5p": 60, "Se 4p": 21, "Sb 5s": 9, "O 2p": 1, "the rest": 10}}, "structure": {"cell": {"a": 11.375, "b": 4.106, "c": 10.528, "beta": 103.53}, "sites": [["Sb", "4i", 0.1144, 0, 0.3786], ["Sb", "4i", 0.2009, 0, 0.8713], ["O", "4i", 0.2587, 0, 0.0677], ["Se", "4i", 0.3462, 0, 0.413], ["Se", "4i", 0.413, 0, 0.8119]], "relaxed_in": "r²SCAN+rVV10", "starting_structure": "a calculated one, made by putting other elements into a structure from the Materials Project or the Crystallography Open Database and relaxing it with the learned potential PET-OMat"}, "ground_state": {"method": "r²SCAN+rVV10", "program": "our DFT code", "energy_above_hull_meV_per_atom": 6, "magnetic_order": "none"}, "run_times": {"this_property": ["Our DFT code, r²SCAN+rVV10 single point with density of states (10 atoms, 147 k-points, 1,350-point k-mesh for the density of states): 29 s on 16 vCPUs (AMD EPYC)."]}}